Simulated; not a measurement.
{"formula": "RhPd8Zn2", "space_group": "C2/m", "property": "orbital make-up of the electronic states", "method": {"name": "r²SCAN, with Löwdin's projections of the states", "program": "our DFT code", "known_error": "In our tests on 61 crystals, our DFT code and VASP agreed within 0.05 eV on a centre and 1 point on a share nine times in ten, but another choice of orbitals often changes a share by 10 to 60% of itself, and typically moves a centre by 0.1 eV, or by 0.3 for an early metal's d and 0.7 for a metal's p."}, "notes": ["Our DFT code projects the states on free atoms' orbitals, made orthogonal by Löwdin's method, and our own script averages over energy, so counts and shares are approximate.", "A shell's centre is the mean energy of the middle 80% of its filled states, over all its element's atoms, and its marks are the means around their 10% and 90% points. Its count includes its share of the bonds, so a formally empty shell has one too.", "In our tests against measurement (in arXiv:1505.05245 and arXiv:2007.11150), r²SCAN put the d states of Zn and Cd 1.6 to 3.2 eV too high.", "Energies are from the Fermi level, and states are counted down to −12 eV, or −17 for Zn 3d. A shell may have gaps between its marks, so its centre is a mean and needn't be a level. Weight in a distant band can pull a mark far out, and the centre too.", "Densities of states are of both spins, and are converged to about 5%, except beside narrow peaks and in dips. Those at the Fermi level are averaged over about 0.1 eV, so beside a steep edge they take in its tail.", "The rest of the states lies in shells that aren't named, such as most elements' outer s, or in no orbital, as between the atoms. Most metals' empty p shells aren't projected on, so their neighbours' counts and shares take in part of that weight."], "caution": "The crystal's structure or ground state is in some doubt; see the notes after the results.", "structure": {"cell": {"a": 14.002, "b": 3.871, "c": 6.105, "beta": 105}, "sites": [["Rh", "2a", 0, 0, 0], ["Pd", "4i", 0.0909, 0, 0.4468], ["Pd", "4i", 0.1807, 0, 0.9142], ["Pd", "4i", 0.273, 0, 0.3653], ["Pd", "4i", 0.4564, 0, 0.2635], ["Zn", "4i", 0.3628, 0, 0.8171]], "relaxed_in": "r²SCAN", "starting_structure": "a calculated one from the Alexandria database"}, "values": {"filled_shells": {"Rh 4d": {"electrons_per_atom": 8.4, "centre_eV": -2.25, "lower_mark_eV": -4.7, "upper_mark_eV": -0.4}, "Pd 4d": {"electrons_per_atom": 9.4, "centre_eV": -2.66, "lower_mark_eV": -4.6, "upper_mark_eV": -0.7}, "Zn 3d": {"electrons_per_atom": 10.0, "centre_eV": -6.95, "lower_mark_eV": -7.1, "upper_mark_eV": -6.3}}, "states_at_the_fermi_level_per_eV_per_atom": 0.97, "mean_states_per_eV_per_atom_in_ranges_from_the_fermi_level": {"−1.5 to 0 eV": 1.48, "−0.3 to 0 eV": 1.11, "0 to 0.3 eV": 0.7, "0 to 1.5 eV": 0.4}, "shares_at_the_fermi_level_percent": {"Pd 4d": 71, "Rh 4d": 19, "the rest": 10}, "states_at_the_fermi_level_per_eV_per_atom_of_its_element": {"Rh 4d": 2.0, "Pd 4d": 0.94, "Zn 3d": 0.011}}, "ground_state": {"method": "r²SCAN", "program": "our DFT code", "energy_above_hull_meV_per_atom": 42, "magnetic_order": "ferromagnetic", "kind_of_order_is_decided_in_this_method": false}, "notes_on_the_results": {"notes": ["Within 1.5 eV of the Fermi level the density of states, per eV and atom and averaged over about 0.1 eV, is highest (1.73) at −0.90 eV. Within 1.5 eV of the Fermi level it is lowest (0.26) at +0.80 eV.", "The remaining notes are on the crystal's structure and ground state.", "The magnetic order is undecided, since the lowest states are too close to rank with confidence. DFT often gives a metal weak moments that the real one lacks, so this one's may not be real.", "The ground state leaves out spin–orbit coupling, which is strong on Rh, and can change or remove the moments, and with them the order and any gap."]}, "run_times": {"this_property": ["Our DFT code, r²SCAN single point with density of states (11 atoms, 600 k-points, 3,564-point k-mesh for the density of states, spin-polarised): 2.5 min on 16 vCPUs (AMD EPYC)."]}}